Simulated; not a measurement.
{"material": "amorphous SiO₂/largely crystalline HfO₂ with an oxide layer of Ta", "family": "dipole layers between amorphous silica and largely crystalline hafnia", "design": {"dopant": "Ta", "codopant": null, "share": 50}, "added_cations_1e14_per_cm2": {"Ta": 7.26}, "method": "Learned potentials made this structure. NEP89 quenched the two films, and PET-MAD relaxed them, and then, with every mass set to 25 u, melted the middle of the stack at 5000 K, held it at 3200 K for 4.5 ps, cooled it to 1400 K in 9 ps and then to 100 K, and relaxed it. r²SCAN at 500 eV (PAW, Γ point, dipole correction) then relaxed it for up to 12 steps, towards 0.12 eV/Å. Atoms tagged 0 stayed where the potentials put them, and those tagged 2 moved as one body. The undoped stacks' and crystalline oxides' values were calculated beforehand in the DFT code, with the same PAW files. A threshold shift is the vacuum step of a blank, which is the same stack with a layer of HfO₂, less this stack's.", "check_against_measurements": "This method missed its check: for six elements, differences between mean shifts were 0.32 V off, where 0.25 was allowed and predicting no change gives 0.44. That supports a large change's direction, and not its size. The other quantities are unchecked.", "limits": "There is no silicon channel, gate metal or fixed charge, and the layer was put at the interface by hand. The potentials have no explicit long-range electrostatics. PET-MAD's energies favour large dipoles more than r²SCAN's do, so it probably exaggerates differences between layers. The slab's free faces can set its gap. The melt's height is fixed by an assumed volume for each oxide, which the added thickness mostly repeats.", "note": "This is one small glass. Its step scatters from glass to glass by 0.6 to 1.2 V, depending on the layer, so only the mean of many is a prediction. A state's shares are as the DFT code divides it among the atoms, and another division would give other shares.", "zero_of_the_shifts": "The blank only adds HfO₂ to HfO₂, which should shift nothing, yet its vacuum step lies 0.26 ± 0.05 V from that of the stack with no layer, for an unknown cause. So the zero of these shifts is unsure by about that much, and those from the blank were mostly more negative than the measured ones. This layer's mean shift is negative from the blank and positive from the stack with no layer, so the calculation doesn't show which way it moves a threshold.", "threshold_shift_of_all_cells_V": {"mean": -0.119, "standard_error": 0.067, "cells": 127, "mean_from_the_stack_with_no_layer": 0.142}, "r2SCAN": {"vacuum_step_hafnia_less_silica_eV": -1.052, "slab_gap_eV": 3.868, "highest_filled_state_shares": {"Si": 0.0, "O": 0.93, "Hf": 0.02, "Ta": 0.04}, "lowest_empty_state_shares": {"Si": 0.01, "O": 0.33, "Hf": 0.03, "Ta": 0.64}, "threshold_shift_V": -0.353, "largest_force_left_eV_per_angstrom": 0.091, "dopants": {"Ta": {"effective_coordination_number": 4.56, "oxygen_bond_angstrom": 1.899, "share_of_its_oxygens_on_Si": 0.23, "share_of_its_oxygens_on_Hf": 0.35}}, "Si_O_Si_bridges": 44, "oxygens_on_one_Si": 8, "O_O_bonds": 0}, "structure_from_the_learned_potentials": {"cell_angstrom": [10.5, 10.5, 30.0], "elements": "Si O Si O O Si Si O Si O O O O Si O Si O O O O Si O Si O O Si Si Si O O O O Si O O Si O O O Si O O O Si O Si O O O O O O O Si Si O O O O O O O Si Si Si O Si O O Si O O O Hf O O O Hf Hf O Hf O O O O O O O O O O Hf O O O Hf O O O Hf O O O O O Hf O O O Hf O Hf O Hf Hf O Hf O O O O O Hf Hf O Hf Hf O O O Hf O Hf Hf O O Hf O O O Hf O Hf Hf O Ta O O O O Ta O O O Ta O Ta O O O O O O Ta Ta O O O O Ta O Ta", "tags": "0000110001101111111110100001111010101101010011010100110011100000000011001221112122121221222111111121221122212212212212111222111122122112212221111111111111111111111111111111", "positions_angstrom": [[4.75, 7.036, 8.774], [2.42, 5.132, 6.028], [0.911, 1.338, 6.293], [9.968, 1.146, 5.524], [8.237, 0.918, 12.16], [7.431, 5.742, 9.477], [4.015, 5.354, 6.406], [6.361, 6.863, 8.984], [9.177, 10.267, 5.957], [10.384, 8.331, 10.066], [5.518, 1.172, 11.96], [8.077, 5.046, 8.127], [1.651, 4.057, 12.622], [4.145, 0.953, 11.111], [6.538, 4.94, 10.658], [0.348, 8.51, 11.626], [3.107, 2.094, 11.587], [7.591, 6.594, 12.75], [4.46, 1.078, 9.521], [2.247, 8.766, 9.316], [1.6, 4.678, 9.509], [4.184, 5.686, 8.015], [3.067, 8.562, 10.694], [8.884, 2.545, 8.239], [4.571, 6.675, 5.618], [6.017, 2.934, 6.381], [1.333, 4.062, 6.622], [6.87, 0.39, 11.489], [10.02, 7.4, 12.45], [6.723, 5.738, 18.946], [3.656, 9.925, 11.312], [9.097, 10.41, 7.597], [0.201, 3.775, 11.94], [2.568, 8.235, 5.637], [3.428, 0.545, 14.586], [8.727, 3.839, 7.266], [0.031, 10.015, 12.158], [6.991, 0.809, 9.897], [7.56, 3.459, 6.176], [8.983, 6.256, 11.989], [10.188, 4.301, 6.629], [2.933, 4.484, 10.397], [1.618, 2.688, 5.787], [0.97, 7.788, 8.99], [1.282, 6.231, 9.205], [9.763, 0.859, 11.634], [4.386, 8.223, 7.714], [10.396, 2.221, 12.188], [6.209, 0.022, 7.633], [9.821, 0.799, 10.028], [0.701, 8.116, 7.455], [10.209, 9.089, 5.437], [0.353, 4.039, 10.332], [5.184, 7.327, 16.68], [6.171, 10.5, 6.003], [0.667, 1.459, 7.893], [8.678, 6.261, 10.382], [5.94, 7.577, 15.257], [4.154, 7.415, 10.249], [5.818, 1.536, 5.542], [7.659, 10.104, 5.427], [1.819, 3.884, 8.143], [4.148, 8.184, 6.091], [5.887, 1.155, 8.743], [1.2, 8.951, 6.151], [4.926, 4.071, 5.989], [9.696, 1.158, 8.483], [5.078, 9.391, 5.502], [9.543, 4.792, 12.448], [3.017, 3.702, 11.821], [1.77, 10.483, 6.163], [5.759, 2.565, 7.952], [6.242, 0.537, 17.166], [4.3, 2.484, 24.148], [0.3, 9.488, 22.56], [4.734, 3.356, 18.708], [4.32, 0.946, 20.027], [5.629, 9.634, 20.381], [6.966, 7.734, 23.046], [9.586, 0.661, 19.903], [4.303, 5.983, 24.147], [3.157, 0.735, 24.57], [0.988, 1.821, 14.967], [5.599, 7.733, 24.518], [1.405, 4.346, 20.925], [0.302, 5.986, 22.56], [5.551, 9.487, 22.562], [6.736, 9.332, 11.918], [0.347, 4.234, 24.515], [8.076, 2.484, 22.757], [8.079, 5.985, 22.755], [2.786, 4.409, 19.376], [6.435, 7.692, 20.79], [9.399, 2.645, 18.216], [3.633, 7.773, 16.96], [5.475, 5.786, 20.514], [9.49, 4.044, 20.488], [1.477, 0.615, 20.886], [8.407, 4.235, 24.568], [0.047, 6.02, 20.352], [5.548, 2.486, 22.561], [3.158, 7.735, 24.569], [2.963, 4.381, 17.284], [1.442, 6.022, 18.922], [0.297, 2.483, 22.557], [9.552, 2.483, 24.145], [3.156, 4.235, 24.573], [6.824, 1.464, 14.75], [5.598, 4.234, 24.517], [9.555, 9.484, 24.148], [6.624, 0.773, 21.042], [9.551, 5.983, 24.145], [0.35, 0.736, 24.517], [8.067, 4.181, 19.047], [1.715, 4.235, 23.044], [2.828, 9.486, 22.758], [2.651, 0.542, 18.952], [5.551, 5.984, 22.56], [6.676, 4.406, 13.814], [7.053, 2.372, 19.163], [3.838, 9.108, 19.567], [8.409, 0.736, 24.572], [4.302, 9.485, 24.147], [6.965, 0.735, 23.047], [9.369, 7.896, 20.313], [0.185, 9.42, 20.454], [7.814, 7.524, 18.868], [6.82, 4.212, 20.908], [2.826, 2.486, 22.759], [2.829, 5.984, 22.758], [5.489, 2.504, 20.482], [5.598, 0.736, 24.519], [1.715, 0.734, 23.043], [2.666, 7.704, 18.722], [3.918, 6.253, 19.399], [8.077, 9.485, 22.764], [1.717, 7.735, 23.044], [5.214, 5.704, 16.559], [8.408, 7.732, 24.572], [0.349, 7.736, 24.516], [6.964, 4.235, 23.044], [1.43, 7.738, 20.891], [7.986, 0.81, 18.438], [0.22, 2.406, 20.368], [3.542, 0.456, 17.044], [10.472, 2.654, 16.525], [5.198, 7.058, 12.797], [5.612, 9.839, 14.368], [1.357, 9.369, 18.756], [6.136, 7.949, 17.794], [5.18, 0.721, 15.641], [8.966, 0.446, 16.616], [9.173, 5.908, 18.804], [0.731, 9.431, 15.47], [9.367, 9.306, 15.86], [1.177, 1.186, 17.358], [1.953, 0.444, 15.703], [1.925, 8.101, 11.774], [8.276, 8.846, 14.413], [7.364, 9.593, 19.247], [4.331, 4.314, 12.522], [4.846, 2.704, 15.576], [9.092, 3.091, 15.176], [4.696, 3.989, 16.959], [5.887, 5.386, 12.411], [1.943, 2.509, 19.29], [9.0, 8.189, 17.234], [0.575, 4.245, 16.696], [6.985, 3.756, 16.902], [6.499, 8.374, 13.64], [4.189, 4.172, 20.903], [7.272, 3.195, 15.147]]}, "structure_after_r2SCAN": {"cell_angstrom": [10.5, 10.5, 30.0], "elements": "Si O Si O O Si Si O Si O O O O Si O Si O O O O Si O Si O O Si Si Si O O O O Si O O Si O O O Si O O O Si O Si O O O O O O O Si Si O O O O O O O Si Si Si O Si O O Si O O O Hf O O O Hf Hf O Hf O O O O O O O O O O Hf O O O Hf O O O Hf O O O O O Hf O O O Hf O Hf O Hf Hf O Hf O O O O O Hf Hf O Hf Hf O O O Hf O Hf Hf O O Hf O O O Hf O Hf Hf O Ta O O O O Ta O O O Ta O Ta O O O O O O Ta Ta O O O O Ta O Ta", "tags": "0000110001101111111110100001111010101101010011010100110011100000000011001221112122121221222111111121221122212212212212111222111122122112212221111111111111111111111111111111", "positions_angstrom": [[4.75, 7.036, 8.774], [2.42, 5.132, 6.028], [0.911, 1.338, 6.293], [9.968, 1.146, 5.524], [8.222, 0.824, 12.148], [7.422, 5.724, 9.464], [4.015, 5.354, 6.406], [6.361, 6.863, 8.984], [9.177, 10.267, 5.957], [10.362, 8.296, 10.055], [5.517, 1.088, 11.948], [8.077, 5.046, 8.127], [1.663, 3.976, 12.627], [4.144, 0.891, 11.098], [6.547, 4.836, 10.58], [0.324, 8.459, 11.616], [3.083, 2.018, 11.55], [7.582, 6.428, 12.744], [4.459, 1.038, 9.51], [2.225, 8.784, 9.321], [1.622, 4.674, 9.515], [4.184, 5.686, 8.015], [3.044, 8.53, 10.691], [8.884, 2.545, 8.239], [4.571, 6.675, 5.618], [6.017, 2.934, 6.381], [1.333, 4.062, 6.622], [6.86, 0.294, 11.463], [10.002, 7.342, 12.435], [6.613, 5.302, 18.803], [3.653, 9.871, 11.312], [9.097, 10.41, 7.597], [0.217, 3.715, 11.932], [2.568, 8.235, 5.637], [3.352, 0.211, 14.457], [8.727, 3.839, 7.266], [0.02, 9.963, 12.144], [6.99, 0.792, 9.891], [7.56, 3.459, 6.176], [8.986, 6.178, 11.983], [10.188, 4.301, 6.629], [2.947, 4.449, 10.408], [1.618, 2.688, 5.787], [0.97, 7.788, 8.99], [1.311, 6.231, 9.209], [9.748, 0.806, 11.627], [4.386, 8.223, 7.714], [10.373, 2.173, 12.176], [6.209, 0.022, 7.633], [9.819, 0.776, 10.021], [0.701, 8.116, 7.455], [10.209, 9.089, 5.437], [0.38, 4.019, 10.333], [5.06, 6.993, 16.513], [6.171, 10.5, 6.003], [0.667, 1.459, 7.893], [8.667, 6.223, 10.382], [5.802, 7.347, 15.104], [4.118, 7.389, 10.226], [5.818, 1.536, 5.542], [7.659, 10.104, 5.427], [1.819, 3.884, 8.143], [4.148, 8.184, 6.091], [5.887, 1.155, 8.743], [1.2, 8.951, 6.151], [4.926, 4.071, 5.989], [9.696, 1.158, 8.483], [5.078, 9.391, 5.502], [9.568, 4.732, 12.443], [3.014, 3.619, 11.807], [1.77, 10.483, 6.163], [5.759, 2.565, 7.952], [6.174, 0.143, 17.029], [4.163, 2.016, 24.012], [0.162, 9.019, 22.423], [4.751, 3.083, 18.623], [4.255, 0.518, 19.778], [5.516, 9.175, 20.238], [6.829, 7.266, 22.909], [9.492, 0.199, 19.78], [4.165, 5.514, 24.01], [3.02, 0.266, 24.433], [0.878, 1.352, 14.85], [5.462, 7.264, 24.381], [1.284, 3.888, 20.786], [0.165, 5.518, 22.423], [5.413, 9.018, 22.425], [6.731, 9.217, 11.834], [0.21, 3.765, 24.378], [7.939, 2.015, 22.62], [7.941, 5.516, 22.618], [2.687, 3.964, 19.264], [6.306, 7.232, 20.653], [9.321, 2.185, 18.099], [3.51, 7.403, 16.838], [5.361, 5.32, 20.375], [9.385, 3.583, 20.344], [1.382, 0.146, 20.741], [8.269, 3.766, 24.431], [-0.068, 5.558, 20.211], [5.41, 2.017, 22.424], [3.021, 7.267, 24.432], [2.913, 3.968, 17.179], [1.333, 5.565, 18.793], [0.16, 2.015, 22.42], [9.414, 2.015, 24.008], [3.018, 3.766, 24.436], [6.758, 1.181, 14.663], [5.46, 3.765, 24.38], [9.417, 9.015, 24.011], [6.492, 0.309, 20.905], [9.414, 5.515, 24.008], [0.213, 0.267, 24.38], [7.948, 3.735, 18.914], [1.578, 3.766, 22.907], [2.691, 9.017, 22.621], [2.539, 0.081, 18.821], [5.413, 5.515, 22.424], [6.747, 4.144, 13.704], [6.975, 1.908, 19.04], [3.695, 8.675, 19.468], [8.271, 0.268, 24.435], [4.165, 9.016, 24.01], [6.828, 0.266, 22.91], [9.258, 7.436, 20.176], [0.071, 8.956, 20.322], [7.704, 7.081, 18.728], [6.71, 3.756, 20.769], [2.688, 2.017, 22.622], [2.692, 5.515, 22.621], [5.388, 2.053, 20.345], [5.461, 0.268, 24.382], [1.577, 0.265, 22.906], [2.548, 7.257, 18.606], [3.804, 5.822, 19.285], [7.94, 9.016, 22.627], [1.579, 7.266, 22.907], [5.103, 5.375, 16.306], [8.27, 7.263, 24.435], [0.212, 7.267, 24.379], [6.827, 3.766, 22.907], [1.318, 7.276, 20.752], [7.899, 0.355, 18.313], [0.115, 1.956, 20.229], [3.475, 0.036, 16.905], [10.404, 2.189, 16.423], [5.193, 6.856, 12.629], [5.53, 9.615, 14.209], [1.232, 8.905, 18.617], [6.018, 7.526, 17.67], [5.092, 0.422, 15.535], [8.943, 0.022, 16.519], [9.065, 5.451, 18.668], [0.692, 8.968, 15.347], [9.329, 8.883, 15.764], [1.115, 0.724, 17.236], [1.889, -0.006, 15.568], [1.901, 8.05, 11.757], [8.197, 8.578, 14.321], [7.266, 9.144, 19.124], [4.351, 4.144, 12.521], [4.764, 2.39, 15.479], [9.064, 2.73, 15.07], [4.659, 3.676, 16.857], [5.92, 5.18, 12.354], [1.855, 2.061, 19.169], [8.897, 7.752, 17.112], [0.552, 3.759, 16.622], [6.943, 3.413, 16.805], [6.442, 8.164, 13.515], [4.056, 3.709, 20.806], [7.256, 2.891, 15.038]]}, "run_times": ["melt and quench of 2 cells with the learned potential PET-MAD, 64 runs (172 atoms): 2,169 to 5,211 s each on 4 vCPUs (AMD EPYC, Intel Xeon).", "r²SCAN relaxation, 128 runs (172 atoms): 123 to 933 s each on 16 vCPUs (AMD EPYC, Intel Xeon).", "HSE06 single point, 4 runs (172 atoms): 501 to 856 s each on 16 vCPUs (AMD EPYC, Intel Xeon)."]}